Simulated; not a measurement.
{"formula": "C4H8Cl2O2Sn", "space_group": "P2_1/c", "property": "effective masses", "method": {"name": "r²SCAN+rVV10 without spin–orbit coupling or phonons, as the bare bands' conductivity masses, averaged over each edge's carriers at 300 K", "program": "The DFT code and BoltzTraP2 26.3.1", "known_error": "We have no test on bands as narrow as its holes', whose masses depend strongly on the functional, and whose real carriers often hop as small polarons, while in our tests the electrons' masses of 12 semiconductors were 8% off HSE06's."}, "notes": ["A carrier's mass is the harmonic mean over directions.", "The distance to the next band is the least at one k-point, among the states within 0.1 eV of the edge.", "The remaining notes are on the crystal's structure and ground state.", "The gap in r²SCAN+rVV10 is typically 20 to 30% too narrow, by our tests."], "structure": {"cell": {"a": 6.723, "b": 9.917, "c": 12.293, "beta": 99.27}, "sites": [["Sn", "4e", 0.0716, 0.164, 0.2683], ["H", "4e", 0.0282, -0.0025, 0.0976], ["H", "4e", 0.0482, 0.6298, 0.0383], ["H", "4e", 0.1182, 0.1551, 0.0557], ["H", "4e", 0.2128, 0.7491, 0.117], ["H", "4e", 0.2426, 0.5731, 0.1456], ["H", "4e", 0.2886, 0.0409, 0.1354], ["H", "4e", 0.4682, 0.6594, 0.9977], ["H", "4e", 0.4545, 0.1742, 0.6331], ["C", "4e", 0.1349, 0.079, 0.1203], ["C", "4e", 0.1347, 0.6532, 0.1189], ["C", "4e", 0.2493, 0.599, 0.8599], ["C", "4e", 0.4199, 0.6884, 0.912], ["O", "4e", 0.0833, 0.6426, 0.8113], ["O", "4e", 0.2902, 0.0256, 0.3689], ["Cl", "4e", 0.3273, 0.1731, 0.8302], ["Cl", "4e", 0.3568, 0.6378, 0.407]], "relaxed_in": "r²SCAN+rVV10", "starting_structure": "a measured one from the Crystallography Open Database"}, "values": {"electron_mass_mₑ": 1.3, "electron_masses_by_direction_mₑ": {"at 2° from [10−1]": 0.73, "at 24° from the normal to the bc plane": 1.3, "along b": 4.2}, "electron_density_of_states_mass_mₑ": 1.9, "effective_density_of_conduction_states_at_300_K_per_cm3": 6.6e+19, "conduction_bottom_at": "Γ", "distance_to_the_next_conduction_band_eV": 0.0, "hole_mass_mₑ": 5.1, "hole_masses_by_direction_mₑ": {"along b": 2.8, "at 14° from the normal to the bc plane": 6.5, "at 14° from c": 15}, "hole_density_of_states_mass_mₑ": 6.4, "effective_density_of_valence_states_at_300_K_per_cm3": 4.1e+20, "valence_top_at": "Γ", "distance_to_the_next_valence_band_eV": 0.0}, "ground_state": {"method": "r²SCAN+rVV10", "program": "dft", "energy_above_hull_meV_per_atom": 179, "magnetic_order": "none"}, "notes_on_the_results": {"notes": ["The remaining notes are on the crystal's structure and ground state.", "Its volume ends 7% smaller than in the measured structure from which it began. The calculation leaves out thermal and zero-point expansion."]}, "run_times": {"this_property": ["r²SCAN+rVV10 single point with band energies, 7 runs (68 atoms, 16 k-points): from 11 s (bands at 2 k-points) to 1.9 min (bands at 320 k-points) on 16 vCPUs, summing to 8.0 min.", "BoltzTraP2, band interpolation and Boltzmann transport (68 atoms, 17 bands, 546 irreducible k-points): 20 s on 4 vCPUs (AMD EPYC).", "Together these used 2.1 vCPU-hours."]}}